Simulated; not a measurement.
{"material": "amorphous SiO₂/largely crystalline HfO₂ with an oxide layer of Lu, at 3.6×10¹⁴ cations/cm²", "family": "thinner and thicker dipole layers between amorphous silica and largely crystalline hafnia", "design": {"dopant": "Lu", "codopant": null, "share": 50, "cations": 4}, "added_cations_1e14_per_cm2": {"Lu": 3.63}, "method": "Learned potentials made this structure. NEP89 quenched the two films, and PET-MAD relaxed them, and then, with every mass set to 25 u, melted the middle of the stack at 5000 K, held it at 3200 K for 4.5 ps, cooled it to 1400 K in 9 ps and then to 100 K, and relaxed it. r²SCAN at 500 eV (PAW, Γ point, dipole correction) then relaxed it for up to 12 steps, towards 0.12 eV/Å. Atoms tagged 0 stayed where the potentials put them, and those tagged 2 moved as one body. The undoped stacks' and crystalline oxides' values were calculated beforehand in the DFT code, with the same PAW files. A threshold shift is the vacuum step of a blank, which is the same stack with a layer of HfO₂, less this stack's. The blank's layer has as many cations as this one. What HSE06 adds to the blank is taken from a blank with eight. No cell was tested for whether bonds still join the silica to the hafnia.", "check_against_measurements": "At this dose the method failed its check. With La, Al and Y, mean shifts from the blank were 0.165 V off, where predicting no shift gives 0.166, though the three came out in the measured order. From the stack with no layer, which wasn't the check's zero, they were 0.05 V off. The measured values were interpolated or scaled from other doses, and the other elements and quantities are unchecked at this one. No measured shift was compared for Lu.", "limits": "There is no silicon channel, gate metal or fixed charge, and the layer was put at the interface by hand. The potentials have no explicit long-range electrostatics. PET-MAD's energies favour large dipoles more than r²SCAN's do, so it probably exaggerates differences between layers. The slab's free faces can set its gap. The melt's height is fixed by an assumed volume for each oxide, which the added thickness mostly repeats.", "note": "This is one small glass. Its step scatters from glass to glass by 0.6 to 1.2 V, depending on the layer, so only the mean of many is a prediction. A state's shares are as the DFT code divides it among the atoms, and another division would give other shares.", "zero_of_the_shifts": "The blank only adds HfO₂ to HfO₂, which should shift nothing, yet its vacuum step lies 0.21 ± 0.05 V from that of the stack with no layer, for an unknown cause. So the zero of these shifts is unsure by about that much, and those from the blank were mostly more negative than the measured ones. This layer's mean shift is negative from the blank and positive from the stack with no layer, so the calculation doesn't show which way it moves a threshold.", "threshold_shift_of_all_cells_V": {"mean": -0.047, "standard_error": 0.087, "cells": 128, "mean_from_the_stack_with_no_layer": 0.166}, "r2SCAN": {"vacuum_step_hafnia_less_silica_eV": -1.962, "slab_gap_eV": 4.116, "highest_filled_state_shares": {"O": 0.96, "Si": 0.04, "Hf": 0.0, "Lu": 0.0}, "lowest_empty_state_shares": {"O": 0.41, "Si": 0.0, "Hf": 0.59, "Lu": 0.0}, "threshold_shift_V": 0.566, "largest_force_left_eV_per_angstrom": 0.238, "dopants": {"Lu": {"effective_coordination_number": 4.56, "oxygen_bond_angstrom": 2.127, "share_of_its_oxygens_on_Si": 0.56, "share_of_its_oxygens_on_Hf": 0.61}}, "Si_O_Si_bridges": 42, "oxygens_on_one_Si": 12, "O_O_bonds": 0}, "structure_from_the_learned_potentials": {"cell_angstrom": [10.5, 10.5, 28.0], "elements": "O Si Si Si O O O Si O O O Si Si O Si O Si Si Si O Si O O Si O O O Si Si O O O O O Si O O Si O O Si O O O O Si O O Si O O O O Si O Si O O O Si Si O O Si O O O O O O O O O O O O O O O Hf O O O Hf O O O Hf O O Hf O Hf O O O O Hf O O O Hf O O Hf O O Hf Hf Hf O O O Hf O Hf O O O O O Hf Hf Hf Hf O O O Hf Hf O O Hf O O O Hf Hf Hf O Hf O O O O O O Lu O O Lu Lu O Lu", "tags": "0011110000011011100100011010011000111010011111001101010011111000110111101221211111121212122121112112222112212112212122121212211112221222112122211111111111", "positions_angstrom": [[3.377, 3.662, 5.958], [4.443, 4.417, 6.941], [7.326, 6.795, 9.0], [8.116, 1.295, 12.997], [9.534, 6.614, 12.108], [2.809, 3.008, 10.551], [4.053, 10.207, 8.406], [3.452, 9.07, 7.403], [10.32, 10.194, 5.771], [0.429, 7.787, 7.054], [9.6, 4.135, 7.269], [4.629, 8.986, 14.287], [4.359, 0.289, 9.871], [0.727, 4.237, 5.314], [3.388, 4.143, 15.237], [4.807, 10.343, 15.224], [0.348, 7.45, 11.449], [1.226, 7.245, 8.403], [0.24, 4.218, 8.388], [3.033, 3.806, 16.82], [5.361, 7.169, 6.886], [0.87, 9.965, 8.226], [9.397, 2.346, 5.28], [8.892, 9.038, 10.426], [0.765, 1.378, 9.97], [4.699, 8.564, 6.499], [7.733, 3.635, 10.55], [9.644, 3.925, 5.682], [10.428, 0.563, 8.901], [0.531, 7.932, 14.422], [9.116, 10.372, 9.537], [4.219, 6.012, 6.819], [7.773, 5.666, 7.913], [6.551, 6.678, 5.894], [1.987, 1.648, 10.98], [3.55, 2.869, 14.334], [10.185, 3.708, 9.836], [0.819, 9.331, 6.726], [10.43, 6.744, 17.052], [2.749, 7.837, 8.241], [1.814, 3.294, 6.16], [8.494, 7.865, 9.327], [4.359, 7.615, 15.044], [7.707, 2.455, 14.013], [7.192, 5.109, 12.634], [6.684, 4.718, 11.094], [6.019, 4.172, 6.549], [0.948, 5.666, 8.499], [6.333, 9.758, 11.932], [5.317, 9.795, 10.68], [9.992, 1.498, 7.648], [10.129, 8.939, 11.521], [1.41, 1.772, 5.75], [4.273, 3.245, 9.898], [2.364, 9.515, 6.275], [7.235, 5.285, 6.404], [1.702, 6.957, 12.076], [4.971, 1.788, 9.687], [0.612, 7.618, 9.836], [9.229, 3.267, 11.094], [8.879, 5.441, 13.002], [4.112, 3.984, 8.466], [5.928, 7.349, 8.414], [10.37, 1.303, 6.066], [6.867, 6.122, 10.377], [9.059, 1.772, 11.715], [1.483, 3.366, 7.758], [7.634, 9.033, 11.397], [1.544, 1.634, 12.49], [9.63, 4.132, 12.408], [5.185, 4.134, 10.942], [8.346, 4.826, 5.287], [10.177, 1.544, 17.16], [3.384, 5.362, 20.902], [10.383, 0.111, 20.899], [8.547, 1.545, 19.103], [6.883, 7.889, 20.712], [5.1, 4.045, 18.525], [3.037, 0.409, 10.788], [3.348, 7.915, 18.66], [5.228, 6.789, 19.055], [1.608, 1.534, 19.049], [7.058, 4.277, 16.815], [10.384, 3.888, 22.288], [6.99, 9.543, 17.057], [8.632, 2.594, 22.659], [8.61, 4.088, 18.793], [1.634, 1.224, 21.182], [1.646, 4.03, 18.82], [5.133, 7.846, 22.667], [3.384, 3.886, 22.285], [3.442, 1.216, 17.153], [5.135, 1.223, 21.182], [10.024, 9.494, 16.704], [8.705, 9.292, 18.9], [4.894, 4.839, 15.343], [3.382, 2.635, 20.698], [10.331, 9.645, 14.7], [5.188, 1.526, 19.016], [1.637, 5.034, 22.719], [3.384, 0.108, 20.896], [8.634, 6.48, 21.199], [1.633, 2.594, 22.652], [6.926, 1.574, 17.05], [1.565, 5.373, 17.287], [8.634, 10.291, 22.716], [10.384, 5.364, 20.906], [6.909, 8.142, 18.551], [10.383, 9.143, 22.294], [8.565, 0.283, 17.514], [3.389, 6.465, 17.285], [5.134, 2.593, 22.654], [10.376, 2.639, 20.701], [8.732, 5.49, 17.269], [5.134, 5.033, 22.717], [10.393, 8.091, 18.527], [10.375, 7.89, 20.713], [8.631, 7.848, 22.674], [1.731, 9.105, 18.297], [6.882, 2.637, 20.699], [6.941, 6.769, 17.067], [8.633, 1.227, 21.184], [6.874, 2.937, 18.563], [5.136, 6.475, 21.195], [6.885, 3.886, 22.287], [8.851, 0.091, 13.804], [4.863, 9.218, 18.338], [8.644, 5.45, 14.616], [5.291, 0.294, 17.131], [3.384, 9.142, 22.291], [6.886, 5.362, 20.904], [1.635, 10.289, 22.713], [10.366, 2.936, 18.602], [5.133, 10.289, 22.714], [1.631, 7.847, 22.666], [8.636, 5.035, 22.72], [5.276, 5.6, 17.241], [3.36, 2.712, 18.564], [6.884, 9.141, 22.293], [1.546, 6.706, 19.065], [1.634, 6.476, 21.196], [6.885, 0.109, 20.899], [3.381, 7.887, 20.71], [8.651, 6.759, 18.965], [1.376, 0.278, 15.081], [6.688, 0.769, 12.376], [3.244, 9.297, 13.478], [2.396, 7.212, 13.992], [10.358, 4.247, 16.978], [2.229, 5.291, 15.081], [2.917, 0.928, 13.843], [1.472, 0.384, 17.2], [5.835, 8.903, 13.199], [6.871, 4.147, 14.65]]}, "structure_after_r2SCAN": {"cell_angstrom": [10.5, 10.5, 28.0], "elements": "O Si Si Si O O O Si O O O Si Si O Si O Si Si Si O Si O O Si O O O Si Si O O O O O Si O O Si O O Si O O O O Si O O Si O O O O Si O Si O O O Si Si O O Si O O O O O O O O O O O O O O O Hf O O O Hf O O O Hf O O Hf O Hf O O O O Hf O O O Hf O O Hf O O Hf Hf Hf O O O Hf O Hf O O O O O Hf Hf Hf Hf O O O Hf Hf O O Hf O O O Hf Hf Hf O Hf O O O O O O Lu O O Lu Lu O Lu", "tags": "0011110000011011100100011010011000111010011111001101010011111000110111101221211111121212122121112112222112212112212122121212211112221222112122211111111111", "positions_angstrom": [[3.377, 3.662, 5.958], [4.443, 4.417, 6.941], [7.329, 6.812, 8.986], [8.082, 1.597, 13.024], [9.511, 6.864, 12.086], [2.799, 3.007, 10.548], [4.053, 10.207, 8.406], [3.452, 9.07, 7.403], [10.32, 10.194, 5.771], [0.429, 7.787, 7.054], [9.6, 4.135, 7.269], [4.892, 9.584, 14.545], [4.334, 0.308, 9.87], [0.727, 4.237, 5.314], [3.339, 4.846, 15.234], [4.96, 11.066, 15.287], [0.306, 7.677, 11.414], [1.226, 7.245, 8.403], [0.24, 4.218, 8.388], [2.807, 4.551, 16.762], [5.361, 7.169, 6.886], [0.87, 9.965, 8.226], [9.397, 2.346, 5.28], [8.806, 9.161, 10.363], [0.704, 1.391, 10.01], [4.699, 8.564, 6.499], [7.713, 3.71, 10.593], [9.644, 3.925, 5.682], [10.428, 0.563, 8.901], [0.673, 8.663, 14.484], [9.021, 10.467, 9.443], [4.219, 6.012, 6.819], [7.773, 5.666, 7.913], [6.551, 6.678, 5.894], [1.97, 1.644, 10.961], [3.428, 3.572, 14.302], [10.186, 3.757, 9.841], [0.819, 9.331, 6.726], [10.437, 7.681, 17.074], [2.749, 7.837, 8.241], [1.814, 3.294, 6.16], [8.45, 7.931, 9.32], [4.79, 8.276, 15.486], [7.61, 2.78, 13.984], [7.144, 5.268, 12.642], [6.65, 4.787, 11.122], [6.019, 4.172, 6.549], [0.948, 5.666, 8.499], [6.373, 9.99, 11.972], [5.274, 9.894, 10.798], [9.992, 1.498, 7.648], [10.114, 9.158, 11.36], [1.41, 1.772, 5.75], [4.264, 3.265, 9.9], [2.364, 9.515, 6.275], [7.235, 5.285, 6.404], [1.672, 7.378, 12.139], [4.957, 1.804, 9.708], [0.604, 7.616, 9.824], [9.231, 3.425, 11.108], [8.83, 5.681, 12.946], [4.112, 3.984, 8.466], [5.928, 7.349, 8.414], [10.37, 1.303, 6.066], [6.871, 6.168, 10.373], [9.135, 1.97, 11.811], [1.483, 3.366, 7.758], [7.606, 9.173, 11.406], [1.62, 1.664, 12.505], [9.614, 4.393, 12.353], [5.162, 4.177, 10.942], [8.346, 4.826, 5.287], [10.213, 2.504, 17.136], [3.4, 6.38, 20.894], [10.398, 1.129, 20.89], [8.552, 2.528, 19.077], [6.898, 8.907, 20.703], [5.022, 5.028, 18.332], [2.964, 0.392, 10.7], [3.375, 8.821, 18.65], [5.28, 7.752, 18.976], [1.617, 2.525, 19.051], [7.053, 5.321, 16.836], [10.399, 4.906, 22.279], [7.024, 10.56, 17.115], [8.647, 3.612, 22.651], [8.597, 5.062, 18.823], [1.649, 2.242, 21.173], [1.658, 5.029, 18.838], [5.148, 8.864, 22.659], [3.4, 4.904, 22.276], [3.51, 2.141, 17.144], [5.15, 2.241, 21.173], [10.086, 10.411, 16.741], [8.76, 10.288, 18.905], [4.888, 5.438, 15.356], [3.397, 3.653, 20.69], [10.475, 10.374, 14.757], [5.234, 2.52, 19.017], [1.653, 6.052, 22.71], [3.399, 1.126, 20.887], [8.649, 7.498, 21.19], [1.648, 3.612, 22.644], [6.922, 2.638, 16.972], [1.557, 6.283, 17.267], [8.649, 11.309, 22.707], [10.4, 6.382, 20.898], [6.95, 9.122, 18.557], [10.398, 10.161, 22.286], [8.612, 1.264, 17.509], [3.352, 7.321, 17.314], [5.149, 3.611, 22.645], [10.391, 3.657, 20.692], [8.734, 6.452, 17.337], [5.149, 6.051, 22.709], [10.436, 9.063, 18.52], [10.39, 8.908, 20.704], [8.646, 8.866, 22.665], [1.792, 10.053, 18.276], [6.898, 3.655, 20.691], [7.08, 7.817, 17.026], [8.648, 2.245, 21.176], [6.813, 3.984, 18.537], [5.151, 7.493, 21.187], [6.9, 4.904, 22.278], [8.806, 0.453, 13.918], [4.876, 10.18, 18.354], [8.631, 5.789, 14.542], [5.327, 1.258, 17.186], [3.399, 10.16, 22.282], [6.901, 6.38, 20.895], [1.65, 11.307, 22.704], [10.376, 3.896, 18.594], [5.148, 11.307, 22.705], [1.646, 8.865, 22.657], [8.651, 6.053, 22.711], [5.329, 6.751, 16.942], [3.393, 3.715, 18.54], [6.899, 10.159, 22.285], [1.558, 7.695, 19.078], [1.649, 7.494, 21.187], [6.9, 1.127, 20.89], [3.397, 8.905, 20.702], [8.672, 7.75, 19.0], [1.523, 1.024, 15.15], [6.73, 1.033, 12.285], [3.486, 9.788, 13.732], [2.454, 7.897, 13.911], [10.336, 5.188, 16.998], [2.287, 6.091, 15.045], [3.099, 1.522, 13.937], [1.523, 1.349, 17.23], [6.001, 9.314, 13.393], [6.906, 4.499, 14.812]]}, "run_times": ["melt and quench of 2 cells with the learned potential PET-MAD, 64 runs (154 atoms): 1,735 to 4,875 s each on 4 vCPUs (AMD EPYC, Intel Xeon).", "r²SCAN relaxation, 128 runs (154 atoms): 93 to 988 s each on 16 vCPUs (AMD EPYC, Intel Xeon).", "HSE06 single point, 4 runs (154 atoms): 385 to 633 s each on 16 vCPUs (AMD EPYC, Intel Xeon)."]}